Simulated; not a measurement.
{"formula": "NbCu3Zn2", "space_group": "P4/mmm", "property": "optical response and colour of a metal", "method": {"name": "r²SCAN", "program": "dft", "known_error": "In our tests on 21 metals, its reflectance near 633 nm missed the measured one by 4 percentage points in the median, but by 19 to 28 in copper, TiN and AuAl₂, and in an earlier test by 38 in VN."}, "notes": ["The spectrum is that of independent particles, without local fields or spin–orbit coupling. The free electrons' damping isn't calculated, but taken as 0.1 eV. The transitions between bands are smeared by 0.1 eV, and their lifetimes, which would smooth peaks and dips, are left out.", "A reflectance is a flat surface's at normal incidence, and the colour is that of its mirror reflection in daylight. They and ε are means over polarisations. The film is free-standing and has that mean ε, and the sunlight is AM1.5G. The sphere is far smaller than the wavelength, and a value for a range is a mean over photon energy. The dip is the lowest clear local minimum from 390 to 750 nm, and its place is only rough.", "r²SCAN puts the filled d bands of Cu too high, so any transitions from them begin too low, in a true metal by some tenths of an eV.", "The lowest plasmon is taken as the first energy at which ε₁ rises through zero with an ε₂ under 2, or under 5 if that zero is sharp. The strongest peak of energy loss can lie far higher. Over 8 eV ε₁ often grazes zero, so the plasmon can be many eV wide, and another zero could have counted. Its energy hasn't been tested against measurement."], "structure": {"cell": {"a": 2.811, "c": 10.055}, "sites": [["Nb", "1a", 0, 0, 0], ["Cu", "1d", 0.5, 0.5, 0.5], ["Cu", "2h", 0.5, 0.5, 0.1888], ["Zn", "2g", 0, 0, 0.3421]], "relaxed_in": "r²SCAN", "starting_structure": "a calculated one from the Alexandria database"}, "values": {"unscreened_plasma_energy_of_free_electrons_eV": 6.61, "least_unscreened_plasma_energy_over_polarisations_eV": 4.75, "polarisation_of_plasmon_and_onset": "across c", "lowest_plasmon_eV": 14.13, "interband_onset_eV": null, "reflectance_percent": {"450 nm": 48, "550 nm": 38, "633 nm": 67, "650 nm": 70}, "permittivity_at_633_nm": {"ε1": -7.9, "ε2": 7.4}, "dip_in_reflectance": {"wavelength_nm": 560, "reflectance_percent": 38}, "interband_ε2": {"0.5 eV": 128, "0.75 eV": 62, "1 eV": 27, "1.25 eV": 15, "1.5 eV": 9.7, "2 eV": 6.5, "3 eV": 17, "5 eV": 9.4}, "plasmonic_quality_−ε1/ε2_at_633_nm": 1.1, "colour_CIELAB": {"L*": 73, "a*": 16, "b*": -3, "C*": 16}, "sunlight_absorbed_by_an_opaque_piece_percent": 29, "daylight_through_a_10_nm_film_percent": 42, "width_of_hyperbolic_range_eV": 0.0, "absorption_of_a_small_sphere_in_water_um2_per_um3": {"400 to 700 nm": 20, "700 to 1350 nm": 2.9}, "mean_interband_ε2_from_800_to_2500_nm": 41}, "ground_state": {"method": "r²SCAN", "program": "dft", "energy_above_hull_meV_per_atom": 58, "magnetic_order": "none"}, "notes_on_the_results": {"notes": ["The free electrons' plasma energy is 6.61 eV (7.4 across c and 4.8 along c). The plasmon is given for light polarised across c, where the crystal conducts best. That polarisation's ε₁ first rises through zero at 2.17 eV, but with an ε₂ of 7.7 that is too damped to count as a plasmon. The lowest zero that is sharp, or has little loss, is the plasmon at 14.13 eV.", "Up to 8 eV, the mean ε₂ of the transitions between bands has a local peak of 17 at 3.0 eV. For light polarised across c, the ε₂ of the transitions between bands is already over 1 at 0.3 eV, the lowest energy that is looked at, so no onset is given. A clear window, in which it stays under 1 just above the plasmon, is looked for only where the plasmon lies under 5 eV.", "At 633 nm, depending on the polarisation, it reflects 68% across c and 63% along c, a contrast of 5 points.", "Between 0.5 and 5 eV, a small sphere of it in water absorbs with its most prominent peak at 2.09 eV, where its cross-section for each volume is 34 μm² per μm³ and ε is −3.4 + 6.4i for the polarisation that absorbs most. By 5 eV that cross-section has risen further, to 56. The sphere's plasmon needs ε₁ near −3.5 and a small ε₂.", "From 2.40 eV to 3.09 eV, ε₁ is negative for one polarisation and positive for another. But to count as hyperbolic it has to be larger in size than ε₂ in both, and no such range is 0.05 eV wide. Within that stretch it comes nearest at 2.60 eV, where ε is −2.6 + 14i across c and 7.0 + 12i along c."]}, "run_times": {"this_property": ["r²SCAN single point with independent-particle optics (6 atoms, 726 k-points, 363-point k-mesh for the optics, 80 bands, k·p interpolation between the k-points): 43 s on 4 vCPUs (AMD EPYC)."]}}